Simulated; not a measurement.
{"formula": "Y5HfAs6", "space_group": "C2/m", "property": "orbital make-up of the electronic states", "method": {"name": "r²SCAN, with Löwdin's projections of the states", "program": "our DFT code", "known_error": "In our tests on 61 crystals, our DFT code and VASP agreed within 0.05 eV on a centre and 1 point on a share nine times in ten, but another choice of orbitals often changes a share by 10 to 60% of itself, and typically moves a centre by 0.1 eV, or by 0.3 for an early metal's d and 0.7 for a metal's p."}, "notes": ["Our DFT code projects the states on free atoms' orbitals, made orthogonal by Löwdin's method, and our own script averages over energy, so counts and shares are approximate.", "A shell's centre is the mean energy of the middle 80% of its filled states, over all its element's atoms, and its marks are the means around their 10% and 90% points. Its count includes its share of the bonds, so a formally empty shell has one too.", "Energies are from the Fermi level, and states are counted down to −17 eV. A shell may have gaps between its marks, so its centre is a mean and needn't be a level. Weight in a distant band can pull a mark far out, and the centre too.", "Densities of states are of both spins, and are converged to about 5%, except beside narrow peaks and in dips. Those at the Fermi level are averaged over about 0.1 eV, so beside a steep edge they take in its tail.", "The rest of the states lies in shells that aren't named, such as most elements' outer s, or in no orbital, as between the atoms. Most metals' empty p shells aren't projected on, so their neighbours' counts and shares take in part of that weight.", "The d shell of Y is wide enough to take in part of the neighbours' states, so its weight in the filled states and at the Fermi level can be too high.", "These states are calculated without spin–orbit coupling, which would split Hf 5d."], "structure": {"cell": {"a": 7.034, "b": 12.172, "c": 7.03, "beta": 109.55}, "sites": [["Y", "2a", 0, 0, 0], ["Y", "4g", 0, 0.3305, 0], ["Y", "4h", 0, 0.1658, 0.5], ["Hf", "2d", 0, 0.5, 0.5], ["As", "4i", 0.26, 0, 0.7443], ["As", "8j", 0.2417, 0.3389, 0.7423]], "relaxed_in": "r²SCAN", "starting_structure": "a calculated one from the Alexandria database"}, "values": {"filled_shells": {"Y 4d": {"electrons_per_atom": 2.0, "centre_eV": null, "lower_mark_eV": null, "upper_mark_eV": -1.4}, "Hf 5d": {"electrons_per_atom": 2.7, "centre_eV": null, "lower_mark_eV": null, "upper_mark_eV": -1.5}, "As 4s": {"electrons_per_atom": 1.5, "centre_eV": -11.1, "lower_mark_eV": -11.6, "upper_mark_eV": -10.3}, "As 4p": {"electrons_per_atom": 4.0, "centre_eV": -3.04, "lower_mark_eV": -4.5, "upper_mark_eV": -1.8}}, "states_at_the_fermi_level_per_eV_per_atom": 0.17, "mean_states_per_eV_per_atom_in_ranges_from_the_fermi_level": {"−1.5 to 0 eV": 0.12, "−0.3 to 0 eV": 0.14, "0 to 0.3 eV": 0.21, "0 to 1.5 eV": 0.37}, "shares_at_the_fermi_level_percent": {"Y 4d": 58, "Hf 5d": 19, "As 4p": 18, "the rest": 4}, "states_at_the_fermi_level_per_eV_per_atom_of_its_element": {"Y 4d": 0.24, "Hf 5d": 0.39, "As 4s": 0.001, "As 4p": 0.062}}, "ground_state": {"method": "r²SCAN", "program": "our DFT code", "energy_above_hull_meV_per_atom": 2, "magnetic_order": "none"}, "notes_on_the_results": {"notes": ["Part of Y 4d lies far down, among the s bands, which pull its lower mark down to −9.6 eV, and can pull its centre too, which comes out at −3.42 eV, so neither is given as a value.", "Part of Hf 5d lies far down, among the s bands, which pull its lower mark down to −8.6 eV, and can pull its centre too, which comes out at −3.41 eV, so neither is given as a value.", "Within 1.5 eV of the Fermi level the density of states, per eV and atom and averaged over about 0.1 eV, is highest (0.62) at the upper end of that range. Within 1.5 eV of the Fermi level it is lowest (0.082) at −0.90 eV."]}, "run_times": {"this_property": ["Our DFT code, r²SCAN single point with density of states (12 atoms, 6×6×6 k-mesh, 1,210-point k-mesh for the density of states): 66 s on 16 vCPUs (AMD EPYC)."]}}